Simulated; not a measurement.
{"material": "Pm-3m TiTc(110) on Pm-3m ZrIr₃(110)", "family": "joints between two conductors", "design": {"substrate": "ZrIr3", "film": "TiTc", "fit": 1}, "method": "One abrupt interface between two stoichiometric slabs in vacuum, at 0 K, with the film strained to the substrate. Indices are on the axes of each space group's standard setting. Each crystal was relaxed beforehand in r²SCAN+rVV10 in VASP. The learned potential PET-MAD ranked its faces and endings, and with D3 chose the arrangement, and but for magnetic metals and some other magnets set the film's thinning and inner displacements and each slab's far face, which DFT holds as they are. r²SCAN+rVV10 in our DFT code (PAW, 480 eV, dipole correction) relaxed up to 6 Å on each side of the interface, and the same atoms of each slab alone, for up to three pairs of endings. The values are those of the pair with the highest work of separation less the cost of its two cuts, which is the potential's less what the bare slabs gain in DFT.", "check_against_measurements": {"summary": "The works were compared with published values for 30 pairs. The 6 pairs of solid elements, whose values rest on estimated surface energies, were 0.27 J/m² off (root mean square), but the 24 of a metal on a carbide, nitride or boride, mostly measured as liquid drops and then raised by 28% (the median by which the solid metals' calculated surface energies exceed their liquids' measured surface tensions), were 1.3 J/m² too high on average, and their differences hardly beat predicting none (1.15 against 1.26 J/m²). The work functions of 41 faces, nearly all of elements, were 0.31 eV off, and 0.11 eV too low on average. Works between other compounds, and the distance, are unchecked. About a fifth of the library was added after this comparison: most of its magnets, ordered alloys and semimetals, every crystal of over 24 atoms, and those with Pr, Nd or a noble gas.", "properties": {"work of separation": {"bar": "missed, with an error in a change of 1.18 J/m², against a bar of 0.45 and 1.44 for predicting no change", "least_change_taken_as_resolved": "1.45 J/m²"}, "contact potential": {"bar": "missed, with an error in a change of 0.41 eV, against a bar of 0.30 and 0.82 for predicting no change", "least_change_taken_as_resolved": "0.45 eV"}}}, "warnings": ["Nothing tests how far the two crystals would react in time, or whether this interface could be grown. Other faces, endings or oxygen contents can give very different values."], "substrate": {"formula": "ZrIr3", "space_group": "Pm-3m", "lattice_lengths_A": [3.943, 3.943, 3.943], "face": "(110)", "cells_in_the_ending": 1, "outer_planes_before_relaxing": "Ir₂, ZrIr at 1.4 Å, Ir₂ at 2.8 Å", "on_the_relaxed_bare_face": "each element's outermost atom lies at a depth of 0.0 Å for Ir and 1.2 Å for Zr", "bare_work_function_eV": 4.75}, "film": {"formula": "TiTc", "space_group": "Pm-3m", "lattice_lengths_A": [3.088, 3.088, 3.088], "face": "(110)", "cells_in_the_ending": 1, "outer_planes_before_relaxing": "TiTc, TiTc at 2.2 Å", "on_the_relaxed_bare_face": "each element's outermost atom lies at a depth of 0.0 Å for Tc and 0.1 Å for Ti", "note": "The lattice lengths are the unstrained crystal's, and the bare levels the strained film's.", "bare_work_function_eV": 4.5}, "fit": "3 cells of TiTc(110) on 2 of ZrIr₃(110), with [1-11] along [1-10], in 44.0 Å² and 76 atoms; the film is strained by +4.2% and +4.2% in the plane and −4.4% along its normal", "values": {"work_of_separation_J_per_m2": 5.52, "shortest_distance_across_A": 2.4, "contact_potential_eV": -0.25}, "standard_errors": {}, "definitions": {"work_of_separation_J_per_m2": "The energy to part the interface into two relaxed slabs, with the film still strained.", "shortest_distance_across_A": "The shortest distance between an atom of the substrate and one of the film.", "contact_potential_eV": "The film's work function less the substrate's, on the bare faces that join."}, "search": ["the learned potential PET-MAD, with D3's dispersion, relaxed 32 placings of 2 pairs of endings, and has a work of separation of 5.87 J/m² for this one", "ZrIr₃ ends, before relaxing and in one cell of its face, in Ir₂, ZrIr at 1.4 Å, Ir₂ at 2.8 Å", "TiTc ends, before relaxing and in one cell of its face, in TiTc, TiTc at 2.2 Å"], "other_endings": ["in the same DFT with ZrIr₃ ending in ZrIr, Ir₂ at 1.4 Å, ZrIr at 2.8 Å, which ranks 1.56 J/m² behind: contact potential +0.56 eV and work of separation 3.96 J/m², with a bare work function of 3.93 eV for ZrIr₃ and Ti–Ir nearest across (its joined cell's furthest atom, of Tc, moved 1.04 Å)"], "bonding": "shortest distance across 2.40 Å (Ti–Ir, the film's atom first); contacts within 1.17 times their covalent radii and 0.7 Å of both atoms' shortest: Ti–Ir 15.9 per nm² at 2.40–3.06 Å, Tc–Ir 20.5 per nm² at 2.42–2.93 Å, Ti–Zr 2.3 per nm² at 3.21 Å", "structure": {"cell_A": [[0.0, 5.576, 0.0], [-7.885, 0.0, 0.0], [0.0, 0.0, 38.4]], "symbols": "Zr Ir Ir Ir Zr Ir Ir Ir Zr Ir Ir Ir Zr Ir Ir Ir Zr Ir Ir Ir Zr Ir Ir Ir Zr Ir Ir Ir Zr Ir Ir Ir Zr Ir Ir Ir Zr Ir Ir Ir Ti Tc Ti Tc Ti Tc Ti Tc Ti Tc Ti Tc Ti Tc Ti Tc Ti Tc Ti Tc Ti Tc Ti Tc Ti Tc Ti Tc Ti Tc Ti Tc Ti Tc Ti Tc", "substrate_atoms": 40, "positions_from_the_learned_potential_A": [[-3.94, 2.79, 6.86], [-3.94, 5.57, 6.94], [-1.97, 4.17, 8.12], [-1.97, 1.39, 8.12], [-3.94, 5.58, 9.6], [-3.94, 2.79, 9.53], [-1.97, 1.4, 10.96], [-1.97, 4.17, 10.96], [-3.94, 2.79, 12.36], [-3.94, 0.0, 12.36], [-1.97, 4.18, 13.75], [-1.97, 1.39, 13.75], [-3.94, 0.0, 15.15], [-3.94, 2.79, 15.17], [-2.0, 1.4, 16.53], [-2.0, 4.19, 16.54], [-3.95, 2.79, 18.03], [-3.95, 5.57, 18.01], [-1.78, 4.01, 19.29], [-1.93, 1.16, 19.27], [-7.88, 2.79, 6.86], [-7.88, 5.57, 6.94], [-5.91, 4.17, 8.12], [-5.91, 1.39, 8.12], [-0.0, 5.58, 9.6], [-7.88, 2.79, 9.53], [-5.91, 1.4, 10.96], [-5.91, 4.17, 10.96], [0.0, 2.79, 12.36], [0.0, 0.0, 12.36], [-5.91, 4.18, 13.75], [-5.91, 1.39, 13.75], [-0.0, 0.0, 15.14], [-7.88, 2.79, 15.11], [-5.89, 1.38, 16.54], [-5.88, 4.18, 16.52], [-7.88, 2.79, 17.77], [-0.01, 0.0, 17.98], [-5.96, 4.43, 19.26], [-6.11, 1.56, 19.29], [-6.62, 4.6, 31.51], [-1.36, 3.67, 31.54], [-0.05, 2.74, 29.54], [-0.05, 5.53, 29.54], [-6.63, 4.6, 27.44], [-1.37, 3.67, 27.45], [-0.06, 2.74, 25.36], [-0.06, 5.53, 25.35], [-6.67, 4.57, 23.27], [-1.34, 3.7, 23.2], [-0.05, 2.75, 21.0], [-0.03, 5.54, 20.89], [-1.36, 0.88, 31.51], [-3.99, 5.53, 31.54], [-2.68, 4.6, 29.54], [-2.68, 1.81, 29.54], [-1.37, 0.88, 27.44], [-4.0, 5.53, 27.45], [-2.65, 4.62, 25.38], [-2.66, 1.82, 25.38], [-1.33, 0.92, 23.25], [-3.99, 5.53, 23.34], [-2.74, 4.79, 21.32], [-2.86, 2.05, 21.31], [-3.99, 2.74, 31.51], [-6.62, 1.81, 31.54], [-5.31, 0.88, 29.54], [-5.31, 3.67, 29.54], [-4.0, 2.74, 27.44], [-6.63, 1.81, 27.45], [-5.35, 0.87, 25.39], [-5.34, 3.67, 25.39], [-4.0, 2.75, 23.44], [-6.66, 1.79, 23.22], [-5.27, 0.71, 21.36], [-5.17, 3.46, 21.32]], "relaxed_positions_A": [[-3.94, 2.79, 6.86], [-3.94, 5.57, 6.94], [-1.97, 4.17, 8.12], [-1.97, 1.39, 8.12], [-3.94, 5.58, 9.6], [-3.94, 2.79, 9.53], [-1.97, 1.4, 10.96], [-1.97, 4.17, 10.96], [-3.94, 2.79, 12.36], [-3.94, 0.0, 12.36], [-1.97, 4.18, 13.75], [-1.97, 1.39, 13.75], [-3.94, -0.0, 15.15], [-3.94, 2.79, 15.17], [-1.98, 1.4, 16.53], [-1.99, 4.19, 16.54], [-3.94, 2.79, 17.99], [-3.95, 5.57, 18.02], [-1.79, 4.03, 19.3], [-1.95, 1.15, 19.26], [-7.88, 2.79, 6.86], [-7.88, 5.57, 6.94], [-5.91, 4.17, 8.12], [-5.91, 1.39, 8.12], [-0.0, 5.58, 9.6], [-7.88, 2.79, 9.53], [-5.91, 1.4, 10.96], [-5.91, 4.17, 10.96], [0.0, 2.79, 12.36], [0.0, 0.0, 12.36], [-5.91, 4.18, 13.75], [-5.91, 1.39, 13.75], [-0.0, 0.0, 15.13], [-7.89, 2.79, 15.12], [-5.89, 1.39, 16.54], [-5.9, 4.18, 16.53], [-7.88, 2.79, 17.81], [-0.0, 0.0, 18.0], [-5.94, 4.43, 19.25], [-6.09, 1.54, 19.3], [-6.61, 4.61, 31.52], [-1.35, 3.69, 31.56], [-0.04, 2.76, 29.56], [-0.04, 5.54, 29.56], [-6.62, 4.62, 27.46], [-1.36, 3.68, 27.47], [-0.05, 2.76, 25.38], [-0.05, 5.54, 25.36], [-6.68, 4.55, 23.29], [-1.33, 3.71, 23.21], [-0.04, 2.76, 21.02], [-0.02, 5.55, 20.84], [-1.35, 0.89, 31.52], [-3.98, 5.55, 31.56], [-2.67, 4.61, 29.56], [-2.67, 1.83, 29.56], [-1.36, 0.9, 27.46], [-3.99, 5.54, 27.47], [-2.62, 4.62, 25.42], [-2.64, 1.83, 25.39], [-1.3, 0.96, 23.28], [-3.98, 5.54, 23.37], [-2.7, 4.86, 21.36], [-2.91, 2.15, 21.25], [-3.98, 2.75, 31.52], [-6.61, 1.83, 31.56], [-5.3, 0.9, 29.56], [-5.3, 3.69, 29.56], [-3.99, 2.76, 27.46], [-6.62, 1.83, 27.47], [-5.35, 0.89, 25.42], [-5.33, 3.69, 25.39], [-3.99, 2.76, 23.5], [-6.65, 1.8, 23.22], [-5.28, 0.64, 21.39], [-5.09, 3.36, 21.26]], "largest_force_eV_per_A": 0.065}, "run_times": ["structure search with the learned potential PET-MAD and D3 (76 atoms): 114 s on 16 vCPUs (AMD EPYC).", "r²SCAN+rVV10 relaxation of a slab in our DFT code, 5 runs (36 to 76 atoms): 36 to 519 s each on 16 vCPUs (AMD EPYC, Intel Xeon).", "r²SCAN+rVV10 single point of a slab in our DFT code, 5 runs (36 to 76 atoms): 40 to 419 s each on 16 vCPUs (AMD EPYC)."]}